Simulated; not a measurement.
{"formula": "Ca2NiAsO6", "space_group": "P2_1/m", "property": "Bader charges", "method": {"name": "r²SCAN+U (U = 2.4 eV on Ni), with Bader's analysis of the density", "program": "our DFT code", "known_error": "In our tests on over 100 crystals, our DFT code's and VASP's mean charges of an element differed by 0.01 e in the median, and by about 0.3 e at most, in perchlorates, where our DFT code's match a calculation with all the electrons."}, "notes": ["Sites are numbered by element in the order of the structure's list, and are given only where an element's atoms differ by 0.05 e or more.", "A Bader charge is not an oxidation state: in a salt it's usually smaller, and in an alloy it also counts how the atoms share the space.", "Our own script averages the atoms' charges, and gives any maximum of the density on a bond between two like atoms of a non-metal or metalloid to those atoms.", "The remaining notes are on the crystal's structure and ground state.", "In our tests on oxides, the gap in r²SCAN with a U missed measured ones by 0.5 eV on average, and was about as often too wide as too narrow.", "r²SCAN+U can choose the wrong magnetic order, or give one to a crystal that really has none."], "structure": {"cell": {"a": 5.29, "b": 7.393, "c": 5.397, "beta": 87.91}, "sites": [["Ca", "2e", 0.0108, 0.25, 0.5564], ["Ca", "2e", 0.4919, 0.25, 0.0428], ["Ni", "2a", 0, 0, 0], ["As", "2d", 0.5, 0, 0.5], ["O", "2e", 0.5824, 0.25, 0.4826], ["O", "2e", 0.9258, 0.25, 0.9848], ["O", "4f", 0.2303, 0.0366, 0.3122], ["O", "4f", 0.3052, 0.0393, 0.7842]], "relaxed_in": "r²SCAN+U (U = 2.4 eV on Ni)", "starting_structure": "a calculated one from the Open Quantum Materials Database"}, "values": {"mean_charges_e": {"Ca": 1.6, "Ni": 1.47, "As": 2.84, "O": -1.25}, "charges_of_unlike_sites_e": {"O1": -1.31, "O2": -1.12, "O3": -1.29, "O4": -1.25}, "mean_basin_volumes_Å3": {"Ca": 10.9, "Ni": 7.8, "As": 5.9, "O": 11.7}}, "ground_state": {"method": "r²SCAN+U", "program": "our DFT code", "energy_above_hull_meV_per_atom": 134, "magnetic_order": "antiferromagnetic"}, "run_times": {"this_property": ["Our DFT code, r²SCAN+U single point with Bader charges (40 atoms, 96 k-points, spin-polarised): 2.4 min on 16 vCPUs (AMD EPYC)."]}}